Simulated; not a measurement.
{"material": "P4₂/mnm MgF₂(110) on Fm-3m CoSi₂(110)", "what": "A dielectric film's permittivity, and the inverse capacitance of its ideal interface, calculated in r²SCAN+rVV10", "check_against_measurements": "The interface capacitance from this method failed its check against measurements, so it is only an ideal, abrupt interface's and shouldn't be taken for a real device's. On six measured capacitors it did worse than guessing, being about 60 m²/F too low for two of amorphous Al₂O₃, for which sapphire stood in, and from 7 too low to 9 too high for the others. The permittivities were far better than guessing, but also missed the bars that were set beforehand: the static one through a few crystals with soft modes, and the electronic one narrowly.", "cell": {"method": "Both lattices are from r²SCAN+rVV10 in VASP, and the electrode is strained to fit the film. This is the pair's smallest fit, whose faces needn't be those that would grow. The learned potential PET-MAD, with D3's dispersion, relaxed 32 placings and chose the endings and how the two lie. r²SCAN+rVV10 in our DFT code then relaxed the stack to 0.01 eV/Å, within any symmetry that it nearly had, and with the electrode's last 3 Å held where that potential left it. The DFT runs have no spin. It wasn't searched for unstable modes, and nothing tests whether the two would react.", "film": {"bulk_lattice_lengths_A": [4.586, 4.586, 3.027], "atoms": 126, "thickness_between_outer_atoms_A": 22.1, "plane_at_the_interface_before_relaxing": "3 F"}, "electrode": {"bulk_lattice_lengths_A": [5.308, 5.308, 5.308], "atoms": 54, "thickness_between_outer_atoms_A": 9.5, "plane_at_the_interface_before_relaxing": "3 Co and 6 Si", "strain_in_the_plane": "−0.2% and −1.2%"}, "shortest_distance_across": "2.18 Å, from the electrode's Co to the film's F"}, "definitions": "The permittivity is along the film's normal. For a film of thickness t, 1/C per area is t/(ε ε₀) plus this one interface's inverse capacitance, and a capacitor's other interface adds its own. t counts from where the film would begin if all its atoms had the density of its middle, and each Å by which that plane is moved into the film adds 11.29/ε m²/F. A negative value only means that the film acts thinner than t. The added oxide thickness is the same quantity in Å of SiO₂. The electrode's imperfect screening is included. A small part of that, the Fermi level's rise within its bands, was worked out from its levels outside the program. Here t counts from 1.64 Å above the electrode's highest atom. Our DFT code's own output counts t from the input's dielectric_boundary, midway between the two sides, and lacks that small part, so it prints another value.", "with_relaxed_ions": {"method": "r²SCAN+rVV10, on 4×3 k-points with 0.15 eV of Gaussian smearing. A charged sheet over the film draws in 3×10¹² electrons per cm², and the values come from a straight line through the potential's change in the film. The ions relax in its field, at 0 K, with the film free along its normal and in shear but clamped in its plane. Constant forces cancel those that the first relaxation left.", "program": "Our DFT code (PAW, 500 eV)", "known_error": "The permittivity was a median of 4% from measurements at room temperature, on 39 crystals, but four of the five measured above 30 came out 18 to 110% too high. The inverse capacitance failed its check, and in trials on about 40 stacks a thicker film, a tighter relaxation or an electrode's finer k-mesh moved it by up to 0.8 m²/F, but for one that then fell into another structure.", "errors_from_the_lines_bend_and_any_leak_alone": {"permittivity": 0.04, "inverse_capacitance_m2_per_F": 0.2}, "static_permittivity": 5.39, "inverse_interface_capacitance_m2_per_F": -0.2, "added_oxide_thickness_A": -0.1}, "with_frozen_ions": {"method": "r²SCAN+rVV10, on 4×3 k-points with 0.15 eV of Gaussian smearing. A charged sheet over the film draws in 3×10¹² electrons per cm², and the values come from a straight line through the potential's change in the film. The ions are frozen.", "program": "Our DFT code (PAW, 500 eV)", "known_error": "The permittivity was 5% too high on average, against 36 measured crystals. This inverse capacitance wasn't compared with measurements. A k-mesh twice as fine moved it by up to 0.3 m²/F on ten electrodes. VASP repeated it within 0.5 on five of the six stacks that had a value in both codes.", "errors_from_the_lines_bend_and_any_leak_alone": {"permittivity": 0.0005, "inverse_capacitance_m2_per_F": 0.02}, "electronic_permittivity": 1.96, "inverse_interface_capacitance_m2_per_F": 2.5, "added_oxide_thickness_A": 0.9}, "bulk_crystal": {"method": "The dielectric response of the film's bulk crystal in r²SCAN+rVV10, along the film's normal, at 0 K and in a fixed cell", "program": "our DFT code", "known_error": "Against measurements, the electronic value was 5% too high on average (41 crystals). The static one was a median of 5% off (43), but up to 60% too high where a mode is soft, and over three times too high in rutile.", "pressure_at_this_lattice_GPa": 1.2, "static_permittivity": 5.29, "electronic_permittivity": 1.96}, "structure": {"about": "As relaxed above. The first 126 atoms are the film's.", "cell_in_the_plane_A": [[0.0, 6.486], [-9.08, 0.0]], "symbols": "F Mg Mg F F F F Mg Mg F F F F Mg Mg F F F F Mg Mg F F F F Mg Mg F F F F Mg Mg F F F F Mg Mg F F F F Mg Mg F F F F Mg Mg F F F F Mg Mg F F F F Mg Mg F F F F Mg Mg F F F F Mg Mg F F F F Mg Mg F F F F Mg Mg F F F F Mg Mg F F F F Mg Mg F F F F Mg Mg F F F F Mg Mg F F F F Mg Mg F F F F Mg Mg F F F Co Si Si Co Si Si Co Si Si Co Si Si Co Si Si Co Si Si Co Si Si Co Si Si Co Si Si Co Si Si Co Si Si Co Si Si Co Si Si Co Si Si Co Si Si Co Si Si Co Si Si Co Si Si", "positions_A": "-6.05 3.25 39.68; -6.05 0.01 38.25; -4.54 3.25 38.54; -4.54 5.27 38.46; -4.54 1.23 38.46; -6.05 3.25 37.13; -6.05 0.01 36.34; -6.05 3.25 35.17; -4.54 0.01 35.04; -4.54 1.96 35.11; -4.54 4.54 35.11; -6.06 0.01 33.78; -6.06 3.25 33.16; -6.05 0.01 31.81; -4.54 3.25 31.87; -4.54 5.21 31.83; -4.54 1.28 31.83; -6.05 3.25 30.57; -6.05 0.01 29.85; -6.05 3.25 28.60; -4.54 0.01 28.57; -4.54 1.97 28.59; -4.54 4.53 28.59; -6.05 0.01 27.29; -6.05 3.25 26.62; -6.05 0.01 25.32; -4.54 3.25 25.33; -4.54 5.21 25.32; -4.54 1.29 25.32; -6.05 3.25 24.04; -6.05 0.01 23.35; -6.06 3.25 22.07; -4.54 0.01 22.06; -4.54 1.97 22.07; -4.54 4.53 22.07; -6.05 6.48 20.77; -6.06 3.24 20.10; -6.06 6.46 18.80; -4.54 3.25 18.79; -4.49 5.24 18.76; -4.59 1.25 18.76; -6.06 3.51 17.60; -3.03 3.25 39.68; -3.03 0.01 38.25; -1.51 3.25 38.55; -1.51 5.27 38.46; -1.51 1.23 38.46; -3.03 3.25 37.13; -3.03 0.01 36.34; -3.03 3.25 35.17; -1.51 0.01 35.04; -1.51 1.96 35.11; -1.51 4.54 35.11; -3.03 0.01 33.78; -3.03 3.25 33.16; -3.03 0.01 31.81; -1.51 3.25 31.87; -1.51 5.21 31.83; -1.51 1.28 31.83; -3.03 3.25 30.57; -3.03 0.01 29.85; -3.03 3.25 28.60; -1.51 0.01 28.57; -1.51 1.97 28.59; -1.51 4.53 28.59; -3.03 0.01 27.29; -3.03 3.25 26.62; -3.03 0.00 25.32; -1.52 3.25 25.33; -1.51 5.21 25.32; -1.52 1.29 25.32; -3.03 3.25 24.04; -3.03 0.00 23.35; -3.03 3.25 22.07; -1.52 0.01 22.06; -1.52 1.97 22.07; -1.52 4.53 22.07; -3.03 0.02 20.77; -3.03 3.26 20.10; -3.02 0.04 18.80; -1.50 3.25 18.78; -1.53 5.23 18.75; -1.49 1.26 18.80; -3.02 2.99 17.60; 0.00 3.25 39.68; -9.08 0.01 38.25; -7.57 3.25 38.55; -7.57 5.27 38.46; -7.57 1.23 38.46; 0.00 3.25 37.13; 0.00 0.01 36.34; -9.08 3.25 35.17; -7.57 0.01 35.04; -7.57 1.96 35.11; -7.57 4.54 35.11; 0.00 0.01 33.78; 0.00 3.25 33.16; 0.00 0.01 31.81; -7.57 3.25 31.87; -7.57 5.21 31.83; -7.57 1.28 31.83; 0.00 3.25 30.57; 0.00 0.01 29.85; 0.00 3.25 28.60; -7.57 0.01 28.57; -7.57 1.97 28.59; -7.57 4.53 28.59; 0.00 0.01 27.29; 0.00 3.25 26.62; 0.00 0.01 25.32; -7.57 3.25 25.33; -7.57 5.21 25.32; -7.57 1.29 25.32; 0.00 3.25 24.04; 0.00 0.01 23.35; 0.00 3.25 22.07; -7.57 6.49 22.06; -7.57 1.96 22.07; -7.57 4.53 22.07; 0.00 0.01 20.77; 0.00 3.25 20.11; -9.08 0.01 18.81; -7.58 3.25 18.78; -7.60 5.24 18.80; -7.55 1.27 18.75; 0.00 3.25 17.57; -6.05 1.09 6.00; -3.79 1.07 6.07; -5.30 5.42 6.07; -6.05 4.33 7.91; -6.79 0.02 7.86; -5.31 2.15 7.86; -6.05 1.08 9.75; -3.77 1.10 9.80; -5.31 5.40 9.80; -6.06 4.30 11.69; -6.80 6.47 11.63; -5.30 2.15 11.64; -6.04 1.04 13.48; -3.74 1.14 13.60; -5.34 5.36 13.60; -6.01 4.25 15.54; -6.78 0.02 15.47; -5.34 2.03 15.34; 0.00 3.25 6.00; -6.81 3.24 6.07; -8.32 1.10 6.07; 0.00 0.01 7.91; -0.74 2.18 7.86; -8.34 4.32 7.86; 0.00 3.25 9.77; -6.80 3.24 9.79; -8.33 1.09 9.78; 0.00 0.01 11.66; -0.74 2.18 11.67; -8.35 4.32 11.67; 0.00 3.25 13.59; -6.77 3.22 13.59; -8.30 1.06 13.54; 0.00 0.01 15.40; -0.82 2.07 15.28; -8.26 4.43 15.28; -3.03 5.41 6.00; -0.76 5.40 6.07; -2.27 3.26 6.07; -3.03 2.17 7.91; -3.77 4.34 7.86; -2.29 -0.01 7.86; -3.03 5.42 9.75; -0.75 5.41 9.78; -2.28 3.26 9.79; -3.02 2.20 11.69; -3.78 4.35 11.64; -2.28 0.03 11.63; -3.04 5.46 13.48; -0.78 5.44 13.54; -2.31 3.28 13.59; -3.07 2.25 15.54; -3.74 4.47 15.34; -2.30 6.48 15.47"}, "run_times": ["structure search with the learned potential PET-MAD and D3 (180 atoms): 215 s on 16 vCPUs (Intel Xeon).", "r²SCAN+rVV10 relaxation of the stack in our DFT code (180 atoms): 420 s on 16 vCPUs (AMD EPYC).", "r²SCAN+rVV10 gating of the stack with frozen ions in our DFT code (180 atoms): 473 s on 16 vCPUs (AMD EPYC).", "r²SCAN+rVV10 gating of the stack with relaxed ions in our DFT code (180 atoms): 880 s on 32 vCPUs (AMD EPYC).", "r²SCAN+rVV10 dielectric response of the bulk crystal in our DFT code (6 atoms): 23 s on 16 vCPUs (AMD EPYC)."]}